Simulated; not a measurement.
{"formula": "Sc3Te4", "space_group": "R3m", "property": "one free layer's structure and bands, and the energy to peel it off the crystal", "method": {"name": "r²SCAN+rVV10", "program": "dft", "known_error": "In our tests its exfoliation energies lay within the wide scatter of measurements for three crystals and 35% under the one measurement for a fourth, and of gapless layers only graphene has been compared, whose work function it put 0.3 eV too low."}, "notes": ["The layer is polar, so its work functions are for its lower face and then its upper one, by the heights in its structure.", "The layer's values leave out spin–orbit coupling.", "The shortest contact between the crystal's layers is Te–Te.", "The layer was relaxed with about 14 Å of vacuum between its images, keeping its symmetry, and wasn't tested for distortions or unstable vibrations. Its cell is converged to about 0.3% by its stress, with any steps made between relaxations in fixed cells.", "The space group and the ground state are the bulk crystal's, as are the sizes of the errors in the later notes, though their warnings about the method hold for the layer too."], "structure": {"free_layer": {"layer_group_in_its_standard_setting": "p3m1", "cell": {"a": 4.122, "b": 4.122, "gamma": 120.0}, "columns": ["element", "x", "y", "height_Å"], "atoms": [["Sc", 0.0, 0.0, -3.64], ["Sc", 0.0, 0.0, -0.009], ["Sc", 0.3333, 0.6667, 3.61], ["Te", 0.6667, 0.3333, -5.146], ["Te", 0.3333, 0.6667, -1.73], ["Te", 0.6667, 0.3333, 1.728], ["Te", 0.0, 0.0, 5.146]], "relaxed_in": "r²SCAN+rVV10"}, "bulk_crystal": {"cell": {"a": 4.122, "c": 41.001}, "sites": [["Sc", "3a", 0, 0, 0], ["Sc", "3a", 0, 0, 0.0886], ["Sc", "3a", 0, 0, 0.5099], ["Te", "3a", 0, 0, 0.2142], ["Te", "3a", 0, 0, 0.3799], ["Te", "3a", 0, 0, 0.63], ["Te", "3a", 0, 0, 0.7976]], "relaxed_in": "r²SCAN+rVV10", "starting_structure": "a calculated one from the Materials Project"}}, "values": {"exfoliation_energy_meV_per_Å2": 18.4, "exfoliation_energy_meV_per_atom": 39, "layer_band_gap_eV": 0.0, "layer_states_at_fermi_level_per_eV_per_atom": 0.36, "layer_work_function_eV": [4.79, 4.96], "layer_step_in_vacuum_level_eV": 0.17, "layer_magnetic_order": "none", "layer_thickness_between_outermost_nuclei_Å": 10.29, "layer_strain_when_freed_percent": 0.0, "layer_spacing_in_the_crystal_Å": 13.67, "shortest_contact_between_layers_Å": 4.13}, "ground_state": {"method": "r²SCAN+rVV10", "program": "dft", "energy_above_hull_meV_per_atom": 84, "magnetic_order": "none"}, "notes_on_the_results": {"notes": ["The remaining notes are on the crystal's structure and ground state.", "The crystal lies 84 meV per atom above another structure of this formula, one built by analogy with a form of Y₃Te₄, in space group Pbam."]}, "run_times": {"this_property": ["r²SCAN+rVV10 single point, 6 runs (7 atoms): from 12 s (196 k-points, spin-polarised, cell with vacuum) to 38 s (980 k-points) on 16 vCPUs (AMD EPYC), summing to 1.9 min.", "r²SCAN+rVV10 single point, 2 runs (7 atoms, 196 k-points, cell with vacuum): 11 to 16 s each on 4 vCPUs (AMD EPYC).", "r²SCAN+rVV10 relaxation in a fixed cell, 2 runs (7 atoms, 196 k-points, cell with vacuum, 5 steps): 10 s each on 16 vCPUs (AMD EPYC).", "r²SCAN+rVV10 single point with band energies (7 atoms, 196 k-points, bands at 100 k-points, cell with vacuum): 11 s on 16 vCPUs (AMD EPYC).", "Together these used 40 vCPU-minutes."]}}